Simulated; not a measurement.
{"formula": "LaCoNiP2", "space_group": "I-4m2", "property": "band gap", "method": {"name": "HSE06, without phonons or spin–orbit coupling", "program": "dft", "known_error": "In our tests HSE06 closed several narrow gaps, of up to 0.3 eV, and an optical one of 0.75 eV. A zero can also be false where the real crystal has a lower symmetry."}, "notes": ["The run keeps the crystal's symmetry, so it could miss a gap that needs orbitals or charges to order.", "The remaining notes are on the crystal's structure and ground state.", "r²SCAN puts the magnetic metals Cr, Fe and Co too low in energy beside many of their compounds, so one that has been made can seem unstable, most of all where that element is among its competing phases.", "r²SCAN can give a metal moments that are too large, or that the real one lacks, and can choose the wrong order."], "values": {"band_gap_eV": 0.0}, "structure": {"cell": {"a": 3.809, "c": 11.115}, "sites": [["La", "2a", 0, 0, 0], ["Co", "2c", 0, 0.5, 0.25], ["Ni", "2d", 0, 0.5, 0.75], ["P", "4e", 0, 0, 0.3554]], "relaxed_in": "r²SCAN", "starting_structure": "a calculated one from the Alexandria database"}, "ground_state": {"method": "r²SCAN", "program": "dft", "energy_above_hull_meV_per_atom": 10, "band_gap_eV": 0.0, "magnetic_order": "ferromagnetic"}, "notes_on_the_results": {"notes": ["Neither spin has a gap at the Fermi level in HSE06."]}, "run_times": {"this_property": ["HSE06 single point with band energies (5 atoms, 243 k-points, bands at 11 k-points, spin-polarised): 7.1 min on 16 vCPUs (AMD EPYC).", "HSE06 single point (5 atoms, 243 k-points, spin-polarised): 5.2 min on 16 vCPUs (AMD EPYC).", "Together these used 3.3 vCPU-hours."]}}